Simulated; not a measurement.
{"formula": "BaBi2Nb2O9", "space_group": "I4/mmm", "property": "large polarons", "method": {"name": "r²SCAN, by Fröhlich's model and Feynman's solution of it, from the band masses, the Born charges and the vibrations at Γ", "program": "dft", "known_error": "In our tests on six simple semiconductors and halides, the electrons' coupling lay within 20% of the value that follows from measurements in five (listed by Devreese, arXiv:cond-mat/0004497) and was half of it in CuCl (whose measured phonon we took from memory), and holes, edges of d or f bands and compounds of Pb, Bi or Po weren't tested."}, "notes": ["Spin–orbit coupling is left out. Where the edge is made of the p, d or f levels of Bi, it can change a mass severalfold, and the other values change with the mass.", "Masses are in electron masses, at the polar phonons' energy from each band edge, and α is the Fröhlich coupling. The model leaves out short-range forces, which can trap a carrier whatever its α.", "Here k is in the reciprocal vectors of the cell that is given.", "The remaining notes are on the crystal's structure and ground state.", "The gap in r²SCAN is typically 20 to 30% too narrow, by our tests."], "caution": "Some of these results are doubtful; see the notes after them.", "structure": {"cell": {"a": 3.943, "c": 24.663}, "sites": [["Ba", "2a", 0, 0, 0], ["Bi", "4e", 0, 0, 0.2012], ["Nb", "4e", 0, 0, 0.4105], ["O", "2b", 0, 0, 0.5], ["O", "4d", 0, 0.5, 0.25], ["O", "4e", 0, 0, 0.3351], ["O", "8g", 0, 0.5, 0.0822]], "relaxed_in": "r²SCAN", "starting_structure": "a calculated one from the Open Quantum Materials Database"}, "values": {"electron_frohlich_coupling": null, "electron_polaron_binding_meV": null, "electron_polaron_mass_m_e": null, "hole_frohlich_coupling": null, "hole_polaron_binding_meV": null, "hole_polaron_mass_m_e": null, "mean_longitudinal_polar_phonon_meV": null}, "ground_state": {"method": "r²SCAN", "program": "dft", "energy_above_hull_meV_per_atom": 21, "magnetic_order": "none"}, "notes_on_the_results": {"notes": ["A vibration at Γ is imaginary, at 79i cm⁻¹, so the crystal would distort. That vibration's kinetic energy is 62% O and 33% Bi.", "ε∞ is 5.98. What follows is for the undistorted crystal, and leaves out any vibration that stays imaginary with the long wave's own field. By the others, 1/ε∞ − 1/ε₀, as a mean over directions, is 0.168. The longitudinal polar modes that screen most lie between 38 and 96 meV. Of all this, only ε∞ counts as a value.", "Electrons, at the zone-boundary point k = (0, 0, 1): the conductivity mass is 0.50, and α uses ⟨√m⟩² = 0.66. Summed over the polar modes, α is 2.07, and with a mean phonon of 64 meV the length √(ħ/2mω) is 9.5 Å. The polaron is bound by 136 meV, and its mass is 0.95. With the band's anisotropy, the coupling is taken to add to the polaron's mass as α = 3.04 would in a round band. By direction and band, the masses run from about 0.30 to 9.0 or more, so one mass stands for them only roughly. None of these numbers for the electrons counts as a value, since the crystal would distort.", "Holes, at the zone-boundary point k = (0.5, 0.5, 0): the conductivity mass is 3.2, and α uses ⟨√m⟩² = 3.5, over 2 bands. Summed over the polar modes, α is 4.76, and with a mean phonon of 64 meV the length √(ħ/2mω) is 4.1 Å. The polaron is bound by 329 meV, and its mass is 31. With the band's anisotropy, the coupling is taken to add to the polaron's mass as α = 6.48 would in a round band. The bands' mixing, which is left out, would make the polaron heavier. By direction and band, the masses run from about 0.63 to 27 or more, so one mass stands for them only roughly. The polaron's mass is unsure, since at so strong a coupling it rises steeply with any error in α, and the carrier may trap itself. None of these numbers for the holes counts as a value, since the crystal would distort.", "The remaining notes are on the crystal's structure and ground state.", "The crystal lies 21 meV per atom above another structure of this formula, one from the Materials Project in space group Cmc2_1."]}, "run_times": {"this_property": ["r²SCAN DFPT Γ-point phonons, permittivity and Born charges with their ground state (14 atoms, 100 k-points, further k-points of its own for the field's response): 42 s on 16 vCPUs (AMD EPYC).", "r²SCAN single point with band energies, 2 runs (14 atoms, 49 k-points): 12 s (bands at 42 k-points) and 13 s (bands at 49 k-points) on 4 vCPUs (AMD EPYC).", "Together these used 13 vCPU-minutes."]}}